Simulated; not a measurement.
{"series": "Knocking atoms off a rearranged form of bare β-Ga₂O₃(010), along the normal", "what_changes": "the kicked atoms", "about": "These values are gathered from the members' own records, and the series may have further members that aren't given here. A pair of members is compared in the methods that have both. The methods disagree on it if two put it in opposite orders, each by more than any stated margin, and it's otherwise too close to tell if one is within that margin. Signs are counted likewise. A percentage is null where the mean size is within the margin. Agreement between methods doesn't show that they're right.", "quantities": [{"quantity": "the least kick that takes it off, in eV", "methods_and_checks": ["Molecular dynamics in r²SCAN in VASP, on few k-points, with each threshold found to within 3%. Where surfaces are compared, each has one site, chosen for its few bonds to the host, and beside a foreign atom if any is. It needn't be the easiest site. A group's atoms all get the same velocity, and the threshold for a recoil of just one of them could be quite different. A sample was searched again in other functionals. Three thresholds in r²SCAN were checked against electron-beam damage. A threshold's largest part is the energy to free an atom, which was checked by 24 elements' cohesive energies, without zero-point or spin–orbit terms. In r²SCAN those are a mean of 0.36 eV (6%) off, and the differences between elements 0.51 eV (25%), of which 94% have the right sign. The three thresholds meet the marks that were set beforehand, and those differences miss theirs, of 20%. Neither check has a surface of this sort, so it's unchecked."], "members": [{"member": "Ga from atom 68, with 4 bonds to O", "note": "Its own record lists doubts.", "r²SCAN": 13.9}, {"member": "O from atom 71, with 3 bonds to Ga", "note": "It probably has to squeeze past another atom.", "r²SCAN": 8.43}, {"member": "O from atom 79, with 2 bonds to Ga", "r²SCAN": 8.06}]}, {"quantity": "the frozen removal energy, in eV", "methods_and_checks": ["In VASP, on few k-points. The energy to take the kicked atoms far away with every atom frozen, theirs and the slab's, as single points on the r²SCAN structure. The slab and the free atoms are each neutral, and each the lowest that a few starting spins led to. The other methods start from r²SCAN's electronic states, and only rVV10 has long-range dispersion. Nothing relaxes, so it's more than a desorption energy. It can't be measured."], "members": [{"member": "Ga from atom 68, with 4 bonds to O", "note": "Its own record lists doubts.", "r²SCAN": 11.19, "r²SCAN+rVV10": 11.38, "PBEsol": 11.76, "RPBE": 9.94, "HSE06": 11.26}, {"member": "O from atom 71, with 3 bonds to Ga", "r²SCAN": 7.13, "r²SCAN+rVV10": 7.22, "PBEsol": 7.25, "RPBE": 6.23, "HSE06": 6.96}, {"member": "O from atom 79, with 2 bonds to Ga", "r²SCAN": 6.33, "r²SCAN+rVV10": 6.38, "PBEsol": 6.65, "RPBE": 5.84, "HSE06": 6.22}], "agreement": {"margin": 0.1, "all methods": {"on_each_member's_sign": {"agree": 3, "disagree": 0}, "on_each_pair's_order": {"agree": 3, "disagree": 0}}, "r²SCAN+rVV10 against r²SCAN": {"on_each_member's_sign": {"agree": 3, "disagree": 0}, "on_each_pair's_order": {"agree": 3, "disagree": 0}, "mean_difference": 0.11, "mean_absolute_difference_as_percent_of_the_mean_size": 1.3, "mean_absolute_difference_in_changes_between_members_as_percent_of_their_mean_size": 2.9}, "PBEsol against r²SCAN": {"on_each_member's_sign": {"agree": 3, "disagree": 0}, "on_each_pair's_order": {"agree": 3, "disagree": 0}, "mean_difference": 0.337, "mean_absolute_difference_as_percent_of_the_mean_size": 4.1, "mean_absolute_difference_in_changes_between_members_as_percent_of_their_mean_size": 9.3}, "RPBE against r²SCAN": {"on_each_member's_sign": {"agree": 3, "disagree": 0}, "on_each_pair's_order": {"agree": 3, "disagree": 0}, "mean_difference": -0.88, "mean_absolute_difference_as_percent_of_the_mean_size": 10.7, "mean_absolute_difference_in_changes_between_members_as_percent_of_their_mean_size": 15.6}, "HSE06 against r²SCAN": {"on_each_member's_sign": {"agree": 3, "disagree": 0}, "on_each_pair's_order": {"agree": 3, "disagree": 0}, "mean_difference": -0.07, "mean_absolute_difference_as_percent_of_the_mean_size": 1.4, "mean_absolute_difference_in_changes_between_members_as_percent_of_their_mean_size": 4.9}}}]}